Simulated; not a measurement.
{"formula": "KSi2P3", "space_group": "C2/c", "property": "the gap and the moments in a hybrid functional", "method": {"name": "a hybrid functional, starting from the crystal as relaxed in r²SCAN", "program": "dft", "settings": {"hybrid": "B3LYP"}, "run_in": "B3LYP", "as_run": ["The DFT code calculated the crystal as relaxed in r²SCAN, with no atom moved, in B3LYP, which has 20% exact exchange at every range, with parameters fitted to molecules."], "in_general": "Bands and any moments are made self-consistent in the hybrid from the ground state's magnetic order, with atoms held and without spin–orbit coupling. The less a crystal screens, the more exact exchange it needs. In our tests against 125 nonmagnetic solids' measured gaps, HSE06 was mostly nearer where PBE0 gave under 5 eV, which averaged 0.5 too wide. PBE0 was nearer above. Beyond 6.5 eV both fell short. The DFT code gives the levels and the moments, and our own scripts find the band edges among them."}, "notes": ["The DFT code calculated the crystal as relaxed in r²SCAN, with no atom moved, in B3LYP, which has 20% exact exchange at every range, with parameters fitted to molecules."], "values": {"band_gap_by_B3LYP_in_eV": 2.24}, "structure": {"cell": {"a": 10.17, "b": 10.169, "c": 21.15, "beta": 96.91}, "sites": [["K", "8f", 0.0791, 0.1877, 0.0678], ["K", "8f", 0.1703, 0.4371, 0.432], ["Si", "4e", 0, 0.0605, 0.25], ["Si", "4e", 0, 0.5643, 0.25], ["Si", "8f", 0.0311, 0.1876, 0.874], ["Si", "8f", 0.2191, 0.4376, 0.6265], ["Si", "8f", 0.2481, 0.1876, 0.75], ["P", "8f", 0.0786, 0.3129, 0.5637], ["P", "8f", 0.1019, 0.4306, 0.185], ["P", "8f", 0.1155, 0.0554, 0.6838], ["P", "8f", 0.1345, 0.1942, 0.3151], ["P", "8f", 0.1487, 0.3197, 0.8162], ["P", "8f", 0.1719, 0.0624, 0.9364]], "relaxed_in": "r²SCAN", "starting_structure": "a measured one from the Crystallography Open Database"}, "notes_on_the_results": {"notes": ["Band gap (B3LYP): 2.24 eV, indirect, from a point near k = (0.27, 0.27, 0) to Γ. At their nearest, the two edges' k-points lie 0.23 Å⁻¹ apart. The least direct gap is 2.34 eV, at Γ. r²SCAN's own gap is 1.23 eV, and its least direct gap is 1.33 eV. Here k is in the reciprocal axes of the conventional cell."]}, "run_times": {"this_calculation": ["B3LYP single point with band energies (48 atoms, 9 k-points, bands at 6 k-points): 1.8 min on 32 vCPUs (Intel Xeon)."]}}